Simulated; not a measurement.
{"formula": "LaFeGe3", "space_group": "I4mm", "property": "shifts of the vibrations at Γ with pressure", "method": {"name": "harmonic modes at Γ, from force constants by displacements in r²SCAN, in cells with 2% less and more volume, with the shape and atoms relaxed, in the same magnetic order", "program": "The DFT code, with our own scripts for the modes and their slopes", "known_error": "In our only test on a metal, Sb, the slope was nearly twice the measured one, while in 14 insulators without moments, half of 62 measured slopes, all under 10 cm⁻¹ per GPa, were met within 0.4."}, "notes": ["A Grüneisen parameter is −d ln ν/d ln V, and a slope is that times the frequency over the bulk modulus, both at zero pressure and 0 K.", "In our tests, two codes' Grüneisen parameters differed by up to 0.15 for lines above 170 cm⁻¹, and mostly by up to 0.4 for those from 90 to 150, and none under 90 was compared. For a line near 90 cm⁻¹ that pressure softens fast, they were −5.9 and −4.4.", "In our tests on 20 non-magnetic metals in r²SCAN, 1.5 times the k-points along each axis changed the highest line's Grüneisen parameter by 3% or less in 18, and by 10 and 14% in the other two.", "The k-points can move a metal's low modes far: in our tests a denser mesh raised one by half in one metal, and made a large imaginary one real in another.", "The remaining notes are on the crystal's structure and ground state.", "r²SCAN puts the magnetic metals Cr, Fe and Co too low in energy beside many of their compounds, so one that has been made can seem unstable, most of all where that element is among its competing phases.", "r²SCAN can give a metal moments that are too large, or that the real one lacks, and can choose the wrong order."], "caution": "Some of these results are doubtful; see the notes after them.", "structure": {"cell": {"a": 4.404, "c": 9.913}, "sites": [["La", "2a", 0, 0, 0], ["Fe", "2a", 0, 0, 0.33], ["Ge", "2a", 0, 0, 0.5633], ["Ge", "4b", 0, 0.5, 0.2404]], "relaxed_in": "r²SCAN", "starting_structure": "a measured one from the Crystallography Open Database"}, "values": {"highest_mode_slope_cm-1_per_GPa": 5.2, "highest_mode_gruneisen_parameter": 1.54, "least_gruneisen_parameter_of_modes_from_50_cm-1": 0.8, "modes": [{"frequency_cm-1": 100, "symmetry": "E", "allowed_in": "Raman and infrared", "gruneisen_parameter": 2.8, "slope_cm-1_per_GPa": 3.3, "kinetic_energy_and_motion": "Ge 63%, La 35%"}, {"frequency_cm-1": 120, "symmetry": "A1", "allowed_in": "Raman and infrared", "gruneisen_parameter": 1.7, "slope_cm-1_per_GPa": 2.3, "kinetic_energy_and_motion": "La 56%, Ge 31%"}, {"frequency_cm-1": 136, "symmetry": "E", "allowed_in": "Raman and infrared", "gruneisen_parameter": 0.8, "slope_cm-1_per_GPa": 1.3, "kinetic_energy_and_motion": "Ge 64%, Fe 27%"}, {"frequency_cm-1": 137, "symmetry": "B1", "allowed_in": "Raman", "gruneisen_parameter": 1.9, "slope_cm-1_per_GPa": 3.1, "kinetic_energy_and_motion": "Ge 100%"}, {"frequency_cm-1": 154, "symmetry": "E", "allowed_in": "Raman and infrared", "gruneisen_parameter": 1.3, "slope_cm-1_per_GPa": 2.4, "kinetic_energy_and_motion": "Ge 77%, La 23%"}, {"frequency_cm-1": 182, "symmetry": "A1", "allowed_in": "Raman and infrared", "gruneisen_parameter": 1.89, "slope_cm-1_per_GPa": 4.0, "kinetic_energy_and_motion": "Ge 89%"}, {"frequency_cm-1": 281, "symmetry": "E", "allowed_in": "Raman and infrared", "gruneisen_parameter": 1.53, "slope_cm-1_per_GPa": 5.0, "kinetic_energy_and_motion": "Fe 57%, Ge 43%; stretches Fe–Ge"}, {"frequency_cm-1": 286, "symmetry": "A1", "allowed_in": "Raman and infrared", "gruneisen_parameter": 1.54, "slope_cm-1_per_GPa": 5.2, "kinetic_energy_and_motion": "Fe 73%, Ge 27%; stretches Fe–Ge"}], "bulk_modulus_GPa": 86, "percent_change_of_axes_for_1_percent_of_volume": {"a": 0.32, "c": 0.35}}, "ground_state": {"method": "r²SCAN", "program": "dft", "energy_above_hull_meV_per_atom": 32, "magnetic_order": "ferromagnetic"}, "notes_on_the_results": {"notes": ["If it's really a metal, free electrons largely hide the infrared lines.", "A separate calculation of its harmonic spectrum, by frozen waves, found no imaginary mode at its own wavevectors."]}, "run_times": {"this_property": ["r²SCAN relaxation in a fixed cell, 5 runs (5 atoms, 972 k-points, spin-polarised): from 17 s (2 steps) to 26 s (4 steps) on 16 vCPUs (AMD EPYC), summing to 1.8 min.", "r²SCAN finite-difference Γ-point phonons with their ground state, 3 runs (5 atoms, 972 k-points, spin-polarised): 4.4 to 5.0 min each on 16 vCPUs, summing to 14 min.", "Together these used 4.3 vCPU-hours."]}}